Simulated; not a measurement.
{"formula": "Sr6NiIr", "space_group": "C2/m", "property": "relaxed structure and formation energy", "method": {"name": "r²SCAN+rVV10", "program": "our DFT code", "known_error": "On layered crystals in our tests, it missed measured formation enthalpies by 0.08 eV per atom and volumes by 1.9% on average. Its competing phases and elements may have used any of our builds. Put on one zero, their energies agreed within 0.13 meV per atom in nine of ten, but about one magnetic run in fifty ended in another state."}, "notes": ["A learned potential took the relaxation's first steps, and DFT finished it. No distortion of lower symmetry was looked for, except any that an order of spins or orbitals brings, so the crystal may be unstable against one.", "The values with spin–orbit coupling rest on a further run, with no atom moved and the spins started along c. All the others leave it out. In our tests on six compounds, our DFT code and VASP differed by 0.01 eV per atom on average in the coupling's effect on the formation energy.", "The hull is built from a list of measured and predicted phases of these elements, in the same method. Most of those were relaxed by a learned potential and then loosely by DFT, which in a few left the potential's cell as it was.", "In our tests the cohesive energies of 22 transition metals missed by 0.4 eV per atom on average, and a compound carries its elements' errors in proportion.", "The states at the Fermi level are averaged over about 0.1 eV.", "A label such as Sr1 counts that element's sites, in the structure's order.", "Our list of phases has no other structure of this formula, so none was compared."], "caution": "Some of these results are doubtful; see the notes after them.", "values": {"formation_energy_eV_per_atom": -0.023, "energy_above_hull_meV_per_atom": 89, "cohesive_energy_eV_per_atom": 3.04, "band_gap_eV": 0.0, "states_at_fermi_level_per_eV_per_atom": 0.53, "unenhanced_sommerfeld_coefficient_mJ_per_K2_per_mol_of_atoms": 1.24, "density_g_per_cm3": 3.96, "volume_Å3_per_atom": 40.75, "magnetic_order": "ferromagnetic", "kind_of_order_is_decided_in_this_method": false, "net_moment_μB_per_formula_unit": 0.09, "formation_energy_with_spin_orbit_eV_per_atom": -0.006, "band_gap_with_spin_orbit_eV": 0.0, "states_at_fermi_level_with_spin_orbit_per_eV_per_atom": 0.53, "dimensions_of_bonding": 2, "is_polar": false, "nearest_neighbours_Å": {"Sr–Ir": 2.92, "Sr–Ni": 2.96}, "neighbours": {"Sr1": "1 Ir at 2.93 Å and 1 Ni at 2.98 Å (Ir–Sr–Ni 180°)", "Sr2": "1 Ir at 2.92 Å and 1 Ni at 2.96 Å (Ir–Sr–Ni 95°)", "Ni": "6 Sr (4 at 2.96 and 2 at 2.98 Å) [octahedron, angles 84 to 96°]", "Ir": "6 Sr (4 at 2.92 and 2 at 2.93 Å) [octahedron, angles 86 to 94°]"}, "shortest_distances_of_other_pairs_Å": {"Sr–Sr": 3.97}, "lowest_mixture_of_other_formulas": [{"formula": "Sr6Ir", "space_group": "Pnma", "share_of_atoms": 0.875, "formation_energy_eV_per_atom": -0.128, "structure_is_from": "Alexandria"}, {"formula": "Ni", "share_of_atoms": 0.125}], "energy_above_that_mixture_meV_per_atom": 89}, "structure": {"cell": {"a": 7.331, "b": 12.716, "c": 7.327, "beta": 107.37}, "sites": [["Sr", "4i", 0.2513, 0, 0.7471], ["Sr", "8j", 0.2461, 0.3438, 0.7482], ["Ni", "2a", 0, 0, 0], ["Ir", "2d", 0, 0.5, 0.5]], "relaxed_in": "r²SCAN+rVV10", "before_relaxation": {"source": "a calculated one from the Alexandria database", "space_group": "C2/m", "cell": {"a": 7.392, "b": 12.733, "c": 7.385, "beta": 107.41}, "sites": [["Sr", "4i", 0.2512, 0, 0.7474], ["Sr", "8j", 0.2464, 0.3429, 0.7478], ["Ni", "2a", 0, 0, 0], ["Ir", "2d", 0, 0.5, 0.5]]}}, "notes_on_the_results": {"notes": ["The strongest bonds, judged by their lengths, form layers, and the shortest contact between those is Sr–Sr at 4.36 Å.", "The formation energy is relative to fcc Sr (ferromagnetic in r²SCAN+rVV10, unlike the real metal; the moments lower that metal by about 8 meV per Sr atom), ferromagnetic fcc Ni and fcc Ir.", "The magnetic order is undecided, since no order with opposed spins was tried. DFT often gives a metal weak moments that the real one lacks, so this one's may not be real.", "The Sr–Sr contact of 4.36 Å isn't counted as a bond, but is at most 5% longer than the bonds in Sr metal, so the crystal's bonding may well be three-dimensional after all."]}, "run_times": {"relaxation_and_ground_state": ["The learned potential PET-OMat, first guess at the structure, which DFT may not use (8 atoms): 8 s on 4 vCPUs (AMD EPYC).", "Our DFT code, r²SCAN+rVV10 single point, 2 runs (8 atoms): 15 s (108 k-points, light settings) and 32 s (30 k-points, spin-polarised) on 4 vCPUs (AMD EPYC).", "Our DFT code, r²SCAN+rVV10 single point, 2 runs (8 atoms, 108 k-points, spin-polarised, light settings): 13 to 19 s each on 16 vCPUs (AMD EPYC).", "Our DFT code, r²SCAN+rVV10 relaxation, 3 runs (8 atoms, 4 steps): from 22 s (288 k-points) to 90 s (288 k-points, spin-polarised) on 16 vCPUs (AMD EPYC), summing to 2.5 min.", "Our DFT code, r²SCAN+rVV10 single point with band energies (8 atoms, 288 k-points, bands at 209 k-points, spin-polarised): 51 s on 16 vCPUs (AMD EPYC).", "Our DFT code, r²SCAN+rVV10 single point with density of states, 2 runs (8 atoms, 4×4×4 k-mesh, 8×8×8 k-mesh for the density of states, spin-polarised): 18 to 35 s each on 16 vCPUs (AMD EPYC).", "Our DFT code, r²SCAN+rVV10+SOC single point with density of states (8 atoms, 4×4×4 k-mesh, 8×8×8 k-mesh for the density of states): 2.4 min on 16 vCPUs (AMD EPYC).", "Together these used 2.0 vCPU-hours."]}}